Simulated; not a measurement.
{"material": "amorphous SiO₂/largely crystalline HfO₂ with an oxide layer of 50% La and 50% Lu", "family": "dipole layers between amorphous silica and largely crystalline hafnia", "design": {"dopant": "La", "codopant": "Lu", "share": 50}, "added_cations_1e14_per_cm2": {"La": 3.63, "Lu": 3.63}, "method": "Learned potentials made this structure. NEP89 quenched the two films, and PET-MAD relaxed them, and then, with every mass set to 25 u, melted the middle of the stack at 5000 K, held it at 3200 K for 4.5 ps, cooled it to 1400 K in 9 ps and then to 100 K, and relaxed it. r²SCAN at 500 eV (PAW, Γ point, dipole correction) then relaxed it for up to 12 steps, towards 0.12 eV/Å. Atoms tagged 0 stayed where the potentials put them, and those tagged 2 moved as one body. The undoped stacks' and crystalline oxides' values were calculated beforehand in the DFT code, with the same PAW files. A threshold shift is the vacuum step of a blank, which is the same stack with a layer of HfO₂, less this stack's.", "check_against_measurements": "This method missed its check: for six elements, differences between mean shifts were 0.32 V off, where 0.25 was allowed and predicting no change gives 0.44. That supports a large change's direction, and not its size. The other quantities are unchecked. No measured shift was compared for Lu.", "limits": "There is no silicon channel, gate metal or fixed charge, and the layer was put at the interface by hand. The potentials have no explicit long-range electrostatics. PET-MAD's energies favour large dipoles more than r²SCAN's do, so it probably exaggerates differences between layers. The slab's free faces can set its gap. The melt's height is fixed by an assumed volume for each oxide, which the added thickness mostly repeats.", "note": "This is one small glass. Its step scatters from glass to glass by 0.6 to 1.2 V, depending on the layer, so only the mean of many is a prediction. A state's shares are as the DFT code divides it among the atoms, and another division would give other shares.", "zero_of_the_shifts": "The blank only adds HfO₂ to HfO₂, which should shift nothing, yet its vacuum step lies 0.26 ± 0.05 V from that of the stack with no layer, for an unknown cause. So the zero of these shifts is unsure by about that much, and those from the blank were mostly more negative than the measured ones.", "threshold_shift_of_all_cells_V": {"mean": -0.413, "standard_error": 0.068, "cells": 128, "mean_from_the_stack_with_no_layer": -0.148}, "r2SCAN": {"vacuum_step_hafnia_less_silica_eV": -1.053, "slab_gap_eV": 4.215, "highest_filled_state_shares": {"Si": 0.03, "O": 0.93, "Hf": 0.0, "La": 0.0, "Lu": 0.04}, "lowest_empty_state_shares": {"Si": 0.0, "O": 0.41, "Hf": 0.56, "La": 0.02, "Lu": 0.0}, "threshold_shift_V": -0.859, "largest_force_left_eV_per_angstrom": 0.799, "dopants": {"La": {"effective_coordination_number": 5.79, "oxygen_bond_angstrom": 2.434, "share_of_its_oxygens_on_Si": 0.5, "share_of_its_oxygens_on_Hf": 0.59}, "Lu": {"effective_coordination_number": 5.37, "oxygen_bond_angstrom": 2.223, "share_of_its_oxygens_on_Si": 0.61, "share_of_its_oxygens_on_Hf": 0.67}}, "Si_O_Si_bridges": 40, "oxygens_on_one_Si": 16, "O_O_bonds": 0}, "structure_from_the_learned_potentials": {"cell_angstrom": [10.5, 10.5, 29.0], "elements": "Si Si O O O O Si Si O Si Si Si O O Si O O O O O Si Si Si O Si Si O O Si Si O Si O O O O O Si Si O O O O O O O O O O O Si O Si O O O Si O O O Si O O O O O O O O Si Si O O O O O O O O Hf Hf O Hf Hf O O Hf O O Hf Hf O O O Hf O O O O O O O Hf O O Hf Hf Hf Hf O O Hf Hf O O O Hf Hf O O O O O O Hf O O Hf Hf O O O O Hf O O Hf O O O Hf O Hf O O O La O Lu Lu O La Lu La O Lu O O O O O O La O", "tags": "01010001011101111101010101100000111011110001101110110101101000011001101012222211222222211221121212121111111222211221222111212212121221111122111111111111111111111111", "positions_angstrom": [[0.085, 1.847, 6.135], [1.034, 8.132, 9.138], [5.733, 1.923, 8.798], [10.087, 5.148, 11.998], [9.48, 2.924, 5.504], [9.494, 8.159, 6.075], [8.336, 3.964, 6.131], [1.18, 9.657, 11.856], [6.788, 7.422, 5.846], [10.483, 3.718, 11.398], [6.794, 2.079, 10.003], [2.814, 7.224, 12.889], [6.843, 3.628, 5.556], [5.822, 6.114, 11.189], [4.968, 7.455, 10.958], [0.104, 6.44, 19.463], [5.505, 8.79, 11.713], [8.643, 7.798, 13.484], [8.656, 5.58, 6.027], [7.453, 5.106, 12.885], [0.212, 9.227, 6.426], [2.036, 4.413, 13.393], [4.4, 2.756, 8.403], [8.129, 5.678, 10.196], [8.275, 7.118, 6.507], [8.737, 7.065, 9.633], [1.406, 9.089, 10.377], [4.267, 8.167, 5.064], [3.259, 9.254, 5.814], [3.869, 7.798, 8.182], [1.657, 8.867, 5.703], [5.261, 3.991, 5.818], [3.607, 4.06, 13.766], [9.908, 2.483, 12.225], [2.028, 8.636, 12.806], [4.216, 2.88, 5.192], [3.481, 7.008, 11.438], [6.079, 10.263, 12.158], [7.087, 5.07, 11.304], [3.687, 3.057, 9.804], [1.594, 2.156, 5.586], [10.28, 0.24, 5.939], [2.362, 7.375, 8.61], [4.866, 7.923, 9.426], [1.735, 0.632, 12.136], [8.092, 7.309, 8.127], [8.282, 1.762, 9.433], [1.703, 3.694, 11.905], [6.71, 3.535, 10.788], [3.715, 9.208, 7.385], [9.343, 0.93, 16.149], [8.41, 8.221, 10.768], [5.203, 6.975, 5.743], [7.863, 4.406, 18.03], [8.313, 3.641, 7.712], [7.59, 9.99, 12.636], [8.686, 8.856, 12.267], [0.012, 2.103, 7.737], [10.363, 7.06, 9.469], [4.516, 6.73, 7.183], [3.172, 1.799, 5.863], [5.078, 5.465, 5.118], [3.427, 1.845, 7.474], [1.808, 6.033, 13.322], [10.159, 3.547, 9.791], [3.462, 0.288, 5.307], [4.916, 3.97, 7.43], [5.006, 0.402, 13.171], [6.185, 0.949, 11.026], [9.313, 2.744, 8.605], [0.289, 8.726, 16.128], [0.502, 9.185, 8.045], [5.328, 8.427, 19.041], [4.293, 4.237, 22.123], [1.817, 2.481, 23.881], [4.626, 5.986, 23.935], [9.875, 2.479, 23.936], [1.817, 5.984, 23.882], [3.257, 10.345, 19.826], [1.161, 4.814, 19.978], [3.183, 9.483, 22.408], [7.066, 9.485, 23.88], [5.771, 7.732, 23.51], [0.519, 4.228, 23.51], [4.293, 0.734, 22.124], [1.765, 7.734, 21.922], [0.518, 7.73, 23.509], [7.89, 5.94, 15.701], [9.412, 9.747, 15.953], [0.521, 0.729, 23.511], [8.434, 9.482, 22.408], [2.815, 1.574, 14.397], [5.659, 5.804, 19.562], [9.545, 0.731, 22.123], [1.159, 2.957, 17.35], [7.016, 7.73, 21.922], [10.034, 7.286, 15.842], [1.817, 9.482, 23.881], [1.03, 9.285, 20.25], [7.067, 5.985, 23.882], [5.844, 0.631, 18.892], [8.264, 7.417, 18.156], [6.997, 4.181, 19.768], [5.265, 3.302, 19.015], [8.169, 9.246, 20.223], [9.979, 8.572, 19.401], [4.028, 4.871, 18.503], [3.182, 5.986, 22.408], [5.768, 0.732, 23.51], [4.625, 9.482, 23.935], [7.063, 2.482, 23.88], [4.023, 1.579, 18.831], [7.983, 8.115, 16.212], [9.876, 5.98, 23.933], [1.766, 4.233, 21.925], [4.482, 5.866, 16.963], [8.432, 2.48, 22.409], [8.433, 5.98, 22.408], [4.623, 2.486, 23.936], [0.49, 2.968, 19.294], [2.96, 2.478, 20.277], [3.623, 8.975, 17.036], [9.543, 4.228, 22.124], [3.379, 3.138, 17.172], [3.183, 2.485, 22.408], [7.015, 0.732, 21.924], [0.624, 8.579, 17.709], [5.768, 4.234, 23.511], [7.891, 0.669, 19.16], [7.013, 4.234, 21.925], [6.095, 8.358, 15.775], [1.766, 0.735, 21.923], [9.544, 7.731, 22.121], [6.863, 7.436, 19.8], [1.334, 9.336, 15.165], [2.975, 5.796, 20.159], [5.497, 9.637, 17.415], [2.092, 1.208, 18.092], [4.294, 7.734, 22.121], [9.875, 9.48, 23.935], [1.269, 0.811, 19.858], [8.135, 5.886, 20.35], [4.198, 2.541, 15.455], [1.866, 4.833, 18.102], [8.837, 1.716, 14.834], [5.928, 3.54, 15.362], [3.611, 2.093, 11.824], [8.377, 1.564, 17.318], [9.287, 5.841, 13.774], [9.516, 5.723, 17.587], [0.395, 1.383, 16.198], [5.508, 5.908, 14.918], [0.471, 1.752, 13.846], [2.873, 8.188, 18.98], [7.504, 9.656, 17.546], [7.92, 3.414, 16.125], [3.94, 7.423, 14.009], [10.118, 9.632, 12.278], [10.047, 3.962, 16.612], [9.905, 0.207, 19.062], [4.763, 0.869, 16.438], [8.045, 2.422, 20.194], [3.507, 9.728, 14.782], [0.978, 3.788, 14.426]]}, "structure_after_r2SCAN": {"cell_angstrom": [10.5, 10.5, 29.0], "elements": "Si Si O O O O Si Si O Si Si Si O O Si O O O O O Si Si Si O Si Si O O Si Si O Si O O O O O Si Si O O O O O O O O O O O Si O Si O O O Si O O O Si O O O O O O O O Si Si O O O O O O O O Hf Hf O Hf Hf O O Hf O O Hf Hf O O O Hf O O O O O O O Hf O O Hf Hf Hf Hf O O Hf Hf O O O Hf Hf O O O O O O Hf O O Hf Hf O O O O Hf O O Hf O O O Hf O Hf O O O La O Lu Lu O La Lu La O Lu O O O O O O La O", "tags": "01010001011101111101010101100000111011110001101110110101101000011001101012222211222222211221121212121111111222211221222111212212121221111122111111111111111111111111", "positions_angstrom": [[0.085, 1.847, 6.135], [0.982, 8.042, 9.072], [5.733, 1.923, 8.798], [10.07, 4.902, 12.113], [9.48, 2.924, 5.504], [9.494, 8.159, 6.075], [8.336, 3.964, 6.131], [1.064, 9.354, 11.861], [6.788, 7.422, 5.846], [10.445, 3.524, 11.41], [6.78, 2.109, 10.006], [2.738, 6.947, 12.726], [6.843, 3.628, 5.556], [5.851, 6.241, 11.278], [4.908, 7.52, 10.966], [0.135, 6.38, 18.989], [5.233, 8.934, 11.769], [8.404, 7.77, 13.452], [8.656, 5.58, 6.027], [7.442, 5.052, 12.87], [0.212, 9.227, 6.426], [2.133, 4.077, 13.283], [4.4, 2.756, 8.403], [8.11, 5.646, 10.193], [8.275, 7.118, 6.507], [8.734, 7.008, 9.602], [1.28, 8.908, 10.365], [4.267, 8.167, 5.064], [3.259, 9.254, 5.814], [3.869, 7.798, 8.182], [1.657, 8.867, 5.703], [5.261, 3.991, 5.818], [3.729, 3.722, 13.378], [9.948, 2.194, 12.135], [1.654, 8.151, 12.796], [4.216, 2.88, 5.192], [3.406, 6.946, 11.256], [6.037, 10.339, 12.181], [7.063, 5.085, 11.308], [3.664, 3.098, 9.768], [1.594, 2.156, 5.586], [10.28, 0.24, 5.939], [2.362, 7.375, 8.61], [4.882, 7.976, 9.424], [1.837, 0.228, 12.097], [8.092, 7.309, 8.127], [8.262, 1.773, 9.437], [1.646, 3.42, 11.837], [6.664, 3.57, 10.762], [3.715, 9.208, 7.385], [9.091, 0.804, 15.87], [8.428, 8.171, 10.724], [5.203, 6.975, 5.743], [7.721, 4.128, 17.562], [8.313, 3.641, 7.712], [7.536, 9.97, 12.514], [8.59, 8.792, 12.231], [0.012, 2.103, 7.737], [10.343, 6.93, 9.359], [4.516, 6.73, 7.183], [3.172, 1.799, 5.863], [5.078, 5.465, 5.118], [3.427, 1.845, 7.474], [1.914, 5.67, 13.231], [10.14, 3.521, 9.794], [3.462, 0.288, 5.307], [4.916, 3.97, 7.43], [5.14, 0.595, 13.298], [6.108, 0.975, 11.004], [9.313, 2.744, 8.605], [0.195, 8.74, 15.733], [0.502, 9.185, 8.045], [5.163, 8.216, 18.715], [4.114, 4.028, 21.652], [1.637, 2.273, 23.41], [4.446, 5.778, 23.464], [9.696, 2.271, 23.464], [1.638, 5.776, 23.41], [3.103, 10.225, 19.098], [1.097, 4.695, 19.445], [3.003, 9.275, 21.937], [6.886, 9.277, 23.408], [5.591, 7.524, 23.038], [0.34, 4.02, 23.039], [4.114, 0.526, 21.653], [1.586, 7.526, 21.451], [0.339, 7.522, 23.038], [7.714, 6.03, 15.509], [9.281, 9.662, 15.697], [0.342, 0.521, 23.039], [8.254, 9.274, 21.936], [2.751, 1.358, 14.132], [5.619, 5.634, 19.097], [9.366, 0.523, 21.652], [1.182, 3.033, 16.651], [6.836, 7.522, 21.451], [10.081, 7.273, 15.401], [1.637, 9.273, 23.41], [0.99, 9.102, 19.798], [6.888, 5.777, 23.411], [5.687, 0.483, 18.583], [8.29, 7.338, 17.785], [6.882, 3.978, 19.32], [5.126, 3.139, 18.656], [8.064, 9.073, 19.813], [9.882, 8.462, 18.932], [4.002, 4.758, 18.015], [3.003, 5.778, 21.937], [5.589, 0.524, 23.039], [4.445, 9.274, 23.463], [6.884, 2.273, 23.408], [3.907, 1.506, 18.28], [7.858, 8.054, 15.792], [9.697, 5.772, 23.461], [1.586, 4.025, 21.454], [4.483, 5.852, 16.569], [8.253, 2.271, 21.938], [8.254, 5.772, 21.936], [4.443, 2.278, 23.465], [0.112, 3.329, 18.412], [2.658, 2.304, 19.784], [3.503, 8.738, 16.59], [9.364, 4.02, 21.653], [3.432, 3.067, 16.641], [3.004, 2.277, 21.936], [6.836, 0.524, 21.452], [0.607, 8.609, 17.285], [5.588, 4.026, 23.04], [7.708, 0.485, 18.832], [6.834, 4.026, 21.454], [5.973, 8.376, 15.385], [1.586, 0.527, 21.452], [9.365, 7.523, 21.649], [6.783, 7.268, 19.333], [1.162, 9.583, 14.844], [2.942, 5.625, 19.706], [5.34, 9.452, 17.142], [1.91, 1.341, 17.567], [4.115, 7.526, 21.65], [9.696, 9.272, 23.463], [1.226, 0.587, 19.316], [8.071, 5.672, 19.841], [4.299, 2.262, 15.005], [1.921, 4.82, 17.559], [8.563, 1.438, 14.502], [5.898, 3.422, 14.983], [3.53, 1.872, 11.597], [8.102, 1.423, 16.998], [9.345, 5.775, 13.864], [9.292, 5.487, 17.32], [0.067, 1.446, 15.933], [5.547, 5.788, 14.557], [0.502, 1.319, 13.716], [2.696, 7.9, 18.504], [7.337, 9.489, 17.27], [7.844, 3.207, 15.632], [3.912, 7.276, 13.747], [10.023, 9.575, 12.299], [9.748, 4.267, 15.67], [9.795, 0.078, 18.656], [4.59, 0.688, 16.236], [7.93, 2.258, 19.795], [3.45, 9.528, 14.457], [1.298, 3.435, 14.492]]}, "run_times": ["melt and quench of 2 cells with the learned potential PET-MAD, 64 runs (164 atoms): 2,017 to 5,329 s each on 4 vCPUs (AMD EPYC, Intel Xeon).", "r²SCAN relaxation, 128 runs (164 atoms): 129 to 757 s each on 16 vCPUs (AMD EPYC, Intel Xeon).", "HSE06 single point, 4 runs (164 atoms): 446 to 732 s each on 16 vCPUs (AMD EPYC, Intel Xeon)."]}